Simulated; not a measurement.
{"formula": "Li3Cu4F12", "space_group": "Im-3", "property": "magnetic ground state among collinear orders", "method": {"name": "r²SCAN", "program": "dft", "known_error": "On oxides and halides that come out as metals without a U in our tests, it told rightly whether a magnet has a net moment or is an antiferromagnet in 25 of 44, and gave moments to 32 of 38 that have no magnetic order. Its competing phases and elements may have used any of our builds. Put on one zero, their energies agreed within 0.13 meV per atom in nine of ten, but about one magnetic run in fifty ended in another state."}, "notes": ["The moments are spins alone, and a site's is that within a sphere whose radius is about 0.4 of its atom's shortest bond.", "Without a U, r²SCAN can turn an insulating oxide or halide with moments into a metal.", "r²SCAN can give a metal moments that are too large, or that the real one lacks, and can choose the wrong order."], "caution": "Some of these results are doubtful; see the notes after them.", "structure": {"cell": {"a": 7.412}, "sites": [["Li", "6b", 0, 0.5, 0.5], ["Cu", "8c", 0.25, 0.25, 0.25], ["F", "24g", 0, 0.1868, 0.3131]], "relaxed_in": "r²SCAN", "starting_structure": "a calculated one from the Alexandria database"}, "values": {"magnetic_order": "ferromagnetic", "kind_of_order_is_decided_in_this_method": false, "net_moment_μB_per_formula_unit": 5.0, "magnetisation_T": 0.29, "site_moments_μB": {"Cu": 0.92, "F": 0.11}, "spin_polarisation_at_fermi_level_percent": -100, "whole_band_gap_of_the_insulating_spin_eV": 5.47, "list_of_orders": [{"order": "parallel spins", "energy_meV_per_magnetic_atom": 0}, {"order": "spins opposed in 1/6 of the Cu–Cu pairs at 3.71 Å and 1/3 at 5.24 Å", "energy_meV_per_magnetic_atom": 10.0}, {"order": "spins opposed in 1/3 of the Cu–Cu pairs at 3.71 Å and 2/3 at 5.24 Å", "energy_meV_per_magnetic_atom": 18.1}, {"order": "spins opposed in 1/3 of the Cu–Cu pairs at 3.71 Å and half at 5.24 Å", "energy_meV_per_magnetic_atom": 28}, {"order": "spins opposed in all of the Cu–Cu pairs at 3.71 Å and none at 5.24 Å", "energy_meV_per_magnetic_atom": 160}]}, "ground_state": {"method": "r²SCAN", "program": "dft", "energy_above_hull_meV_per_atom": 37}, "notes_on_the_results": {"notes": ["By their coarse meshes of k-points, the list's energies can be several meV off.", "The polarisation is averaged over about 0.1 eV, and is negative since it favours the minority spin.", "The magnetic order is undecided, since the lowest states are too close to rank with confidence. One of them has opposed spins and no net moment, and the values are for another. The pairs that F bridges at over 140° are Cu–F–Cu at 3.71 Å (141°).", "This is the lowest state found from seven collinear starts. The list's distances and energies, per Cu, are from rougher runs with fewer k-points, on the structure relaxed from parallel spins. With the two compared states relaxed and with the full k-points, the best other state (spins opposed in 1/3 of the pairs at 3.71 Å and 2/3 at 5.24 Å) lies 0.2 meV per Cu higher. The list leaves out further states, from +76 up.", "The best other state, which lay at +18.1 meV per Cu in the rougher runs, has relaxed into a structure that differs from the ground state's by a strain of up to 2.5% and shifts of up to 0.03 Å. A start with parallel spins that is relaxed from there reaches no clearly lower form.", "The Cu ions lie on a symmetry axis and, by a rough count from the net moment, may have their d level partly filled, and no run started from a Jahn–Teller distortion that alternates from ion to ion. So r²SCAN could have missed a gap that needs such a distortion, or an order of the orbitals or charges.", "It is a half-metal, with its gap in the majority spin."]}}